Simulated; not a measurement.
{"formula": "AgInTeS", "space_group": "Cc", "property": "point defect", "of": {"defect": "Te on S's site"}, "method": {"name": "r²SCAN+rVV10 supercell at one k-point, searched from several starting structures in PBEsol, corrected for its size, and set against HSE06's band edges", "program": "VASP 6.6.1, with our DFT code for the band edges and the permittivity, and pydefect 0.10.1 for the correction"}, "notes": ["Charges from +2 to −2 were calculated, in a supercell of 48 atoms whose images lie 11.4 Å apart. There, at one mean-value k-point, away from Γ, VASP relaxed 15 defect structures with PBEsol, and then, with r²SCAN+rVV10, the best at each charge that the defect held. A relaxation stops, often at its first step in the second functional, once it is predicted to gain under 4 meV more in the first or 8 meV in the second, and that gain is counted. One that runs out of steps may have up to 50 meV left. The size correction (after Kumagai and Oba) uses a static permittivity of 10.8 to 12.1 by axis.", "The remaining notes are on the crystal's structure and ground state.", "r²SCAN+rVV10 puts Cu's and Ag's filled d levels too high, so such a compound's gap is typically 0.6 to 1.1 eV too narrow, and can close."], "caution": "Some of these results are doubtful; see the notes after them.", "values": {"host_band_gap_eV": 1.15, "stable_charges": [0], "transition_levels": [], "formation_energy_with_fermi_level_at_valence_band_top_eV": {"+1": 0.26, "0": 0.0}, "formation_energy_with_fermi_level_in_mid_gap_eV": 0.0, "growth_for_these_energies": {"favours_the_defect": "most", "chemical_potentials_from_elements_at_0_K_eV": {"Te": -0.24, "S": -0.77}, "in_equilibrium_with": ["the phases into which the crystal would decompose, in its place", "solid Ag₂Te from the Materials Project", "solid AgIn₅S₈ from the Materials Project", "solid AgInTe₂ from the Materials Project"]}}, "structure": {"cell": {"a": 8.691, "b": 8.729, "c": 7.32, "beta": 124.99}, "sites": [["Ag", "4a", 0, 0.1568, 0], ["In", "4a", 0.0345, 0.3861, 0.5001], ["Te", "4a", 0.1433, 0.1172, 0.7469], ["S", "4a", 0.1464, 0.3856, 0.2531]], "relaxed_in": "r²SCAN+rVV10", "starting_structure": "a calculated one from the Open Quantum Materials Database"}, "ground_state": {"method": "r²SCAN+rVV10", "program": "our DFT code", "energy_above_hull_meV_per_atom": 34, "magnetic_order": "none"}, "repeats": [{"of": "the study of a defect", "report": ["With r²SCAN+rVV10, our DFT code recomputed the charge states that are stable or nearly so, on VASP's structures, with its own PAW files and elemental energies. The conditions of growth, the permittivity and HSE06's shift of the band edges weren't recomputed. Our DFT code's orbitals weren't examined, so VASP's runs decide which states count, and which of them move with a band edge. VASP's values are in brackets. Counting from the valence-band top, it has no level in the gap. The defect's formation energy in mid-gap is 0.01 eV (0.00 eV).", "VASP finds no donor level, and the states that our DFT code repeated give none. VASP finds no acceptor level, and the states that our DFT code repeated give none."], "run_times": {"this_calculation": ["Our DFT code, r²SCAN+rVV10 single point, 3 runs (48 atoms, 1 k-point): from 24 s to 58 s (spin-polarised, charged cell) on 4 vCPUs (Intel Xeon), summing to 1.9 min.", "pydefect, finite-size charge corrections: 3 s on 4 vCPUs (AMD EPYC).", "Our DFT code, r²SCAN+rVV10 single point with band energies, 2 runs (8 atoms, 80 k-points): 16 s (bands at 4 k-points) and 20 s (bands at 26 k-points) on 4 vCPUs (Intel Xeon).", "Together these used 10 vCPU-minutes."]}}], "notes_on_the_results": {"notes": ["Aligned by the mean electrostatic potential, HSE06's valence-band top lies 0.32 eV below r²SCAN+rVV10's, and its conduction-band bottom 0.19 eV above r²SCAN+rVV10's, whose gap is 0.64 eV with the supercell's settings. These values leave out spin–orbit coupling, which narrows the ground state's gap by 0.05 eV. Unless it is said below, a deep level stays put while those edges move, so its depth changes by that edge's shift.", "The defect is neutral at every Fermi level, with no level in the gap. No positive state was found to be stable in the gap (though the crossing (+1/0) lies only 0.26 eV inside the valence band).", "At a charge of 0, it has 2 Ag at 2.73 to 2.77 Å and 2 In at 2.78 Å, where S had 2 In at 2.50 Å and 2 Ag at 2.52 to 2.55 Å.", "These energies put the crystal 34 meV per atom above its competing phases of other formulas, so it is taken as level with them, which narrows the chemical potentials' range or fixes them.", "At a charge of +1, where it isn't stable, the last carriers may be the band's own, which only so small a cell holds near the defect. An electron that might trap itself beside it wasn't sought. Only the nearest neighbours are listed, so longer bonds may be left out."], "on_the_method": {"known_error": "This sort of defect wasn't checked systematically, but donors' levels deeper than 0.1 eV were 0.4 eV from measured ones on average, and anion vacancies' 0.6 eV; formation energies were 0.5 eV off for Schottky and Frenkel pairs, nearly all in halides, and a like calculation of neutral oxygen vacancies was 0.8 eV off."}}, "run_times": {"this_property": ["Our DFT code, r²SCAN single point, 2 runs (8 atoms): 7 s (45 k-points) and 15 s (180 k-points) on 4 vCPUs (AMD EPYC).", "Our DFT code, r²SCAN single point with band energies (8 atoms, 5×5×5 k-mesh, bands at 171 k-points): 21 s on 16 vCPUs (AMD EPYC).", "Our DFT code, r²SCAN single point with band energies (8 atoms, 5×5×5 k-mesh, bands at 5 k-points): 23 s on 4 vCPUs (AMD EPYC).", "Our DFT code, HSE06 single point with band energies (8 atoms, 75 k-points, bands at 1 k-point): 2.2 min on 16 vCPUs (AMD EPYC).", "Our DFT code, HSE06 single point (8 atoms, 75 k-points): 1.8 min on 16 vCPUs (AMD EPYC).", "Our DFT code, r²SCAN single point with band energies (8 atoms, 80 k-points, bands at 4 k-points): 12 s on 4 vCPUs (AMD EPYC).", "Our DFT code, r²SCAN DFPT Γ-point phonons, permittivity and Born charges with their ground state (8 atoms, 180 k-points, further k-points of its own for the field's response): 2.6 min on 16 vCPUs (AMD EPYC).", "pydefect, finite-size charge corrections, 13 runs: 2 s each on 4 vCPUs (Intel Xeon), summing to 26 s.", "Its runs, timed or not, include those on the perfect crystal, and any on an element, but not those behind its hull of competing phases."]}}